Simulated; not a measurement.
{"formula": "AgNpO2(SeO3)", "space_group": "P2_1/c", "property": "relaxed structure and formation energy", "method": {"name": "r²SCAN+U (U = 1 eV on Np)", "program": "dft", "known_error": "On 18 oxides and halides of Np and Pu in our tests, each left out of the fit of its elements' energies, it missed measured formation enthalpies by 0.04 eV per atom on average, but, partly against estimated enthalpies, it put some halides 0.05 to 0.27 too low."}, "notes": ["The values with spin–orbit coupling rest on a further run, with no atom moved and the spins started along c. All the others leave it out.", "The hull is built from a list of measured and predicted phases of these elements, in the same method. Most of those were relaxed by a learned potential and then loosely by DFT, which in a few left the potential's cell as it was.", "The energies of the metals with a U, and of O₂, F₂ and Cl₂, each have a shift that is fitted to measured formation enthalpies.", "A label such as O1 counts that element's sites, in the structure's order.", "The formation energy is relative to fcc Ag, Np's fitted energy, trigonal Se and O₂'s fitted energy.", "A real form can lie above another if it is made at high pressure or temperature. DFT can also misrank two forms, as r²SCAN puts rutile above anatase, and hcp Co above bcc.", "The moments on neptunium are the spins alone, without the orbital moment, which opposes the spin and is usually as large or larger. The real moments on neptunium, and their order, may be quite different, or they may vanish.", "Neptunium has no stable isotope, so this crystal is radioactive.", "The formation energy isn't corrected for spin–orbit coupling.", "In our tests on NpO₂ and PuO₂, the gap in r²SCAN+U was 0.9 to 1.4 eV too narrow (against the measured gaps in McCleskey et al., J. Appl. Phys. 113, 013515, 2013).", "With spin–orbit coupling a gap in r²SCAN+U is usually too narrow, so it needn't be nearer the real one than the gap without.", "r²SCAN+U can choose the wrong magnetic order, or give one to a crystal that really has none."], "caution": "Some of these results are doubtful; see the notes after them.", "values": {"formation_energy_eV_per_atom": -1.827, "energy_above_hull_meV_per_atom": 14, "band_gap_eV": 2.58, "gap_is_direct": false, "least_direct_gap_eV": 2.61, "density_g_per_cm3": 7.01, "volume_Å3_per_atom": 14.92, "magnetic_order": "antiferromagnetic", "kind_of_order_is_decided_in_this_method": false, "net_moment_μB_per_formula_unit": 0.0, "band_gap_with_spin_orbit_eV": 2.48, "dimensions_of_bonding": 3, "is_polar": false, "nearest_neighbours_Å": {"Se–O": 1.7, "Np–O": 1.85, "Ag–O": 2.31}, "neighbours": {"Ag": "7 O at 2.31 to 2.80 Å", "Np": "8 O (2 at 1.85 to 1.86 and 6 at 2.45 to 2.74 Å, the nearest two 180° apart) [distorted NpO₈ hexagonal bipyramid]", "Se": "3 O (2 at 1.70 and 1 at 1.71 Å) [SeO₃ trigonal pyramid]", "O1 and O2": "1 Se at 1.70 to 1.71 Å, 2 Np at 2.45 to 2.53 Å and 1 Ag at 2.69 to 2.80 Å", "O3": "1 Np at 1.86 Å and 3 Ag (1 at 2.31, 1 at 2.68 and 1 at 2.78 Å)", "O4": "1 Np at 1.85 Å and 2 Ag at 2.53 and 2.61 Å", "O5": "1 Se at 1.70 Å and 2 Np at 2.73 and 2.74 Å"}, "shortest_distances_of_other_pairs_Å": {"Ag–Ag": 3.28, "Ag–Np": 3.65}, "lowest_mixture_of_other_formulas": [{"formula": "Np3O4(SeO3)3", "space_group": "Pbca", "share_of_atoms": 0.396, "formation_energy_eV_per_atom": -2.22, "structure_is_from": "the Materials Project"}, {"formula": "Ag2SeO3", "space_group": "P2_1/c", "share_of_atoms": 0.312, "formation_energy_eV_per_atom": -0.635, "structure_is_from": "the Materials Project"}, {"formula": "Np2O5", "space_group": "C2/c", "share_of_atoms": 0.219, "formation_energy_eV_per_atom": -3.232, "structure_is_from": "the Materials Project"}, {"formula": "Ag2SeO4", "space_group": "Fddd", "share_of_atoms": 0.073, "formation_energy_eV_per_atom": -0.624, "structure_is_from": "the Materials Project"}], "energy_above_that_mixture_meV_per_atom": 3}, "measured": ["Measured at 193 K: a = 4.301 Å, b = 9.500 Å, c = 11.942 Å and β = 105.14° (Albrecht-Schmitt et al., Inorganic Chemistry, 2003; COD 4313776). The relaxed volume is 1.4% larger. In the measured cell, the relaxed fractional coordinates put every atom within 0.08 Å of its measured place.", "Measured: volume 14.72 Å³/atom (193 K, diffraction)."], "structure": {"cell": {"a": 4.321, "b": 9.638, "c": 11.871, "beta": 105.08}, "sites": [["Ag", "4e", 0.1066, 0.1064, 0.4091], ["Np", "4e", 0.4935, 0.1595, 0.7417], ["Se", "4e", 0.1717, 0.5842, 0.3896], ["O", "4e", 0.0175, 0.0423, 0.7892], ["O", "4e", 0.0355, 0.7307, 0.312], ["O", "4e", 0.3857, 0.0657, 0.6003], ["O", "4e", 0.4006, 0.7524, 0.617], ["O", "4e", 0.4621, 0.0861, 0.1389]], "relaxed_in": "r²SCAN+U (U = 1 eV on Np)", "before_relaxation": {"source": "a measured one from the Crystallography Open Database", "space_group": "P2_1/c", "cell": {"a": 4.301, "b": 9.5, "c": 11.942, "beta": 105.14}, "sites": [["Ag", "4e", 0.1175, 0.1092, 0.4146], ["Np", "4e", 0.4948, 0.1562, 0.7444], ["Se", "4e", 0.1693, 0.5885, 0.3884], ["O", "4e", 0.0211, 0.042, 0.7947], ["O", "4e", 0.0343, 0.7307, 0.3093], ["O", "4e", 0.3874, 0.0661, 0.6035], ["O", "4e", 0.4031, 0.7449, 0.6155], ["O", "4e", 0.4628, 0.0896, 0.1399]]}}, "notes_on_the_results": {"notes": ["DFT reaches this structure both by itself and after a learned potential has taken the relaxation's first steps. No distortion of lower symmetry was looked for, except any that an order of spins or orbitals brings, so the crystal may be unstable against one.", "Through its 7 O, Ag shares edges with 4 Ag, 4 Np and 1 Se, and a corner with 1 Np. Through its 8 O, Np shares edges with 4 Ag, 2 Np and 2 Se, and corners with 1 Ag, 2 Np and 2 Se. Through its 3 O, Se shares edges with 1 Ag and 2 Np, and corners with 2 Np.", "The crystal lies 14 meV per atom above another structure of this formula, a measured one (COD 4313777) in space group P-1. That structure has a formation energy of −1.841 eV per atom and 14.9 Å³ per atom, and is listed with 32 atoms in its primitive cell. On its own mesh of k-points, that structure's gap is 2.5 eV in r²SCAN+U (a full calculation may find another magnetic order, and a gap that differs by about 1 eV).", "The relaxed crystal is itself among the listed phases, one from the Materials Project, and the Materials Project or the COD lists a sample in its space group.", "The magnetic order is undecided, since the lowest states are too close to rank with confidence.", "Occupations of the f shells' natural orbitals, out of 1 for each spin, with U = 1 eV on Np: Np, majority 1.00 × 2, 0.55, 0.22, 0.21, 0.05, 0.02 and minority 0.44, 0.16 × 2, 0.05, 0.01 × 3. These 5f orbitals are found without spin–orbit coupling, which would mix them, so the real states are combinations of them.", "The electrons with a U may settle in several states, and this is the lowest that a search found in this cell.", "The band gap is indirect, from the zone-boundary point k = (0.5, 0, −0.5) to the zone-boundary point k = (0, 0.5, 0.5). The least direct gap lies at the zone-boundary point k = (0, 0, 0.5). Here k is in the reciprocal axes of the conventional cell.", "Its band edges weren't searched for again with spin–orbit coupling, so its gap with that may be too wide."]}, "run_times": {"relaxation_and_ground_state": ["The learned potential PET-OMat, first guess at the structure, which DFT may not use (32 atoms): 16 s on 4 vCPUs (AMD EPYC).", "r²SCAN+U single point, 26 runs (spin-polarised): from 16 s (32 atoms, 24 k-points, light settings) to 7.2 min (32 atoms, 84 k-points) on 16 vCPUs, summing to 35 min.", "r²SCAN+U single point, 3 runs (32 atoms, light settings): from 2.0 min (12 k-points, spin-polarised) to 2.6 min (20 k-points) on 4 vCPUs (Intel Xeon), summing to 6.8 min.", "r²SCAN+U search for the lowest filling of the orbitals, 3 runs (32 atoms, 6 k-points, spin-polarised, light settings): 2.5 to 19 min each on 4 vCPUs (Intel Xeon), summing to 29 min.", "r²SCAN+U relaxation, 2 runs (32 atoms, spin-polarised): 1.9 min (16 k-points, 7 steps) and 6.0 min (20 k-points, 16 steps) on 16 vCPUs (AMD EPYC).", "r²SCAN+U single point with band energies, 3 runs (32 atoms, spin-polarised): from 2.3 min (12 k-points, bands at 12 k-points) to 5.8 min (84 k-points, bands at 64 k-points) on 16 vCPUs, summing to 11 min.", "r²SCAN+U+SOC single point with band energies (32 atoms, 12 k-points, bands at 12 k-points): 8.2 min on 16 vCPUs (AMD EPYC).", "Together these used 19 vCPU-hours."]}}